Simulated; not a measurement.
{"formula": "Li2PbNpS4", "space_group": "P2/m", "property": "magnetic ground state among collinear orders", "method": {"name": "r²SCAN", "program": "dft", "known_error": "On compounds of Ce, Yb and the actinides in our tests, it told rightly whether a magnet has a net moment or is an antiferromagnet in 29 of 41, and gave moments to 30 of 43 that have no magnetic order."}, "notes": ["The moments are spins alone, and a site's is that within a sphere whose radius is about 0.4 of its atom's shortest bond.", "A label such as S1 counts that element's sites, in the structure's order.", "The values with spin–orbit coupling rest on a further run, with no atom moved and the spins started along c. All the others leave it out. A small change in an actinide's spin doesn't show that the coupling matters little.", "A partly filled 5f shell has several states in r²SCAN, and a calculation can end in one that is up to 0.1 eV per atom above the lowest, with another gap and another ranking of the magnetic orders.", "The moments on neptunium are the spins alone, without the orbital moment, which opposes the spin and is usually as large or larger. The real moments on neptunium, and their order, may be quite different, or they may vanish.", "r²SCAN puts the filled 5f levels of neptunium too high and the empty ones too low, so the real gap may be much wider than r²SCAN's."], "caution": "Some of these results are doubtful; see the notes after them.", "structure": {"cell": {"a": 6.612, "b": 3.988, "c": 7.143, "beta": 111.16}, "sites": [["Li", "1a", 0, 0, 0], ["Li", "1f", 0, 0.5, 0.5], ["Pb", "1e", 0.5, 0.5, 0], ["Np", "1g", 0.5, 0, 0.5], ["S", "2m", 0.2469, 0, 0.7149], ["S", "2n", 0.2464, 0.5, 0.2618]], "relaxed_in": "r²SCAN", "starting_structure": "a calculated one from the Alexandria database"}, "values": {"magnetic_order": "antiferromagnetic", "kind_of_order_is_decided_in_this_method": true, "net_moment_μB_per_formula_unit": 0.0, "site_moments_μB": {"Np": [2.95, -2.95], "S1": [0.05, -0.05], "S2": [0.04, -0.04]}, "with_spin_orbit": {"sizes_of_spin_moments_μB": {"Np": 2.79}}, "without_it_on_the_same_k_points": {"sizes_of_spin_moments_μB": {"Np": 2.95}}, "list_of_orders": [{"order": "the ground state's order (spins opposed in none of the Np–Np pairs at 3.99 Å, all at 6.61 Å and all at 7.14 Å)", "energy_meV_per_magnetic_atom": -1.3}, {"order": "spins opposed in none of the Np–Np pairs at 3.99 Å, none at 6.61 Å and all at 7.14 Å", "energy_meV_per_magnetic_atom": -0.7}, {"order": "spins opposed in none of the Np–Np pairs at 3.99 Å, all at 6.61 Å and none at 7.14 Å", "energy_meV_per_magnetic_atom": -0.5}, {"order": "parallel spins", "energy_meV_per_magnetic_atom": 0}, {"order": "spins opposed in all of the Np–Np pairs at 3.99 Å, none at 6.61 Å and all at 7.14 Å", "energy_meV_per_magnetic_atom": 3.3}]}, "ground_state": {"method": "r²SCAN", "program": "dft", "energy_above_hull_meV_per_atom": 35}, "notes_on_the_results": {"notes": ["By their coarse meshes of k-points, the list's energies can be several meV off.", "Spins are parallel out to 3.99 Å, and opposed in all of the Np–Np pairs at 6.61 Å and in all at 7.14 Å. The spins form alternating (1 0 −1) layers, 5.7 Å apart.", "This is the lowest state found from ten collinear starts. The list's distances and energies, per Np, are from rougher runs with fewer k-points, on the structure relaxed from parallel spins. With the full k-points, and relaxed only where that promised a gain, this state lies 1.3 meV per Np below parallel spins. Relaxing this order promised next to no gain, so its structure is the one to which the parallel start relaxed. The list leaves out further states, from +3.7 up."]}}